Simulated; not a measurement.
{"formula": "Y3Al5O12", "space_group": "Ia-3d", "property": "point defect", "of": {"defect": "Al vacancy", "site": ["Al", "24d", 0.375, 0, 0.25]}, "method": {"name": "r²SCAN supercell at one k-point, searched from several starting structures in PBEsol, corrected for its size, and set against HSE06's band edges, with the energies of the states that are stable or nearly so from a larger supercell of 160 atoms", "program": "VASP 6.6.1, with our DFT code for the band edges and the permittivity, and pydefect 0.10.1 for the correction", "known_error": "This sort of defect wasn't checked systematically, but donors' levels deeper than 0.1 eV were 0.4 eV from measured ones on average, and anion vacancies' 0.6 eV, and localised holes were up to 0.8 eV too deep; formation energies were 0.5 eV off for Schottky and Frenkel pairs, nearly all in halides, and a like calculation of neutral oxygen vacancies was 0.8 eV off; those tests had no larger supercell."}, "notes": ["At a charge of −1 or above, the vacancy's holes can bond the anions around it in many ways. So further starting structures brought those anions together, or moved one towards the empty site. The most promising new structures, if any, were also relaxed in r²SCAN, and count where it finds them clearly lower. A still lower one isn't ruled out.", "The remaining notes are on the crystal's structure and ground state.", "The gap in r²SCAN is typically 20 to 30% too narrow, by our tests."], "caution": "Some of these results are doubtful; see the notes after them.", "structure": {"cell": {"a": 12.01}, "sites": [["Y", "24c", 0.125, 0, 0.25], ["Al", "16a", 0, 0, 0], ["Al", "24d", 0.375, 0, 0.25], ["O", "96h", 0.0307, 0.0504, 0.6489]], "relaxed_in": "r²SCAN", "starting_structure": "a measured one from the Crystallography Open Database"}, "values": {"host_band_gap_eV": 6.25, "stable_charges": null, "transition_levels": [{"charges": "-1/-2", "above_valence_band_eV": null, "below_conduction_band_eV": null}, {"charges": "-2/-3", "above_valence_band_eV": 3.0, "below_conduction_band_eV": 3.25, "kind": "hole localised at the defect"}], "formation_energy_with_fermi_level_at_valence_band_top_eV": {"+3": 1.02, "+2": 1.99, "+1": 3.41, "-1": null, "-2": 9.58, "-3": 12.59}, "formation_energy_with_fermi_level_in_mid_gap_eV": 3.21, "growth_for_these_energies": {"favours_the_defect": "most", "chemical_potentials_from_elements_at_0_K_eV": {"Al": -6.83}, "in_equilibrium_with": ["O₂ gas at 1000 K and 1 bar", "solid YAlO₃ from the Materials Project"]}, "opposite_growth": {"chemical_potentials_from_elements_at_0_K_eV": {"Al": -0.02}, "in_equilibrium_with": ["solid Al₂O₃ from the Materials Project", "solid YAl₃ from the Materials Project"], "adds_to_formation_energy_eV": 6.81}, "unpaired_electrons": {"-2": 1, "-3": 0}, "capture_of_a_carrier": {"charge_before": -2, "captures": "electron", "zero_phonon_line_eV": 3.25, "relaxation_energy_eV": 1.34, "mean_phonon_energy_meV": 60, "huang_rhys_factor": 22.5, "classical_barrier_to_nonradiative_capture_eV": 0.68, "emission_peak_if_radiative_eV": 1.91, "emission_width_at_300_K_eV": 0.74}}, "ground_state": {"method": "r²SCAN", "program": "our DFT code", "energy_above_hull_meV_per_atom": 0, "magnetic_order": "none"}, "notes_on_the_results": {"notes": ["Charges from +3 to −3 were calculated, in a supercell of 80 atoms whose images lie 10.4 Å apart. There, at one mean-value k-point, away from Γ, VASP relaxed 99 defect structures with PBEsol, and then, with r²SCAN, the best at each charge that the defect held. A relaxation stops, often at its first step in the second functional, once it is predicted to gain under 4 meV more in the first or 8 meV in the second, and that gain is counted. One that runs out of steps may have up to 50 meV left. The size correction (after Kumagai and Oba) uses a static permittivity of 11.1. Each of two sites of Al had its own search through the charges. The numbers here are for the site Al2, on which the defect costs least in r²SCAN, to within 0.1 eV, in mid-gap.", "Aligned by the mean electrostatic potential, HSE06's valence-band top lies 0.84 eV below r²SCAN's, and its conduction-band bottom 0.31 eV above r²SCAN's, whose gap is 5.11 eV with the supercell's settings. Unless it is said below, a deep level stays put while those edges move, so its depth changes by that edge's shift.", "With r²SCAN, VASP also relaxed the states that are stable or nearly so in a larger supercell, of 160 atoms whose images lie 12.0 Å apart, and corrected them likewise. That changed their energies by +0.07 eV at +3, +0.07 eV at +2, +0.06 eV at +1, +0.13 eV at 0, −0.02 eV at −2 with the hole trapped and −0.05 eV at −3. The results include those changes, while the structures, the relaxation that follows a capture and any other state's energy are the first cell's. Counting from the valence-band top, the first cell alone gave (+3/+2) at 0.96 eV; (+2/+1) at 1.43 eV; (+1/−2) unsettled at 2.08 eV; (−2/−3) at 3.03 eV. Not all of that is settled.", "The level (−1/−2) isn't given: a further hole may well be held like the one before it, but this method can't show how deeply. At the level (−2/−3) the hole is localised on a single O (one with 1 Al and 2 Y neighbours). Its energy is taken from the orbital that it empties, in the distorted cell with that orbital filled, since r²SCAN would spread it out, and moves with the valence-band top from r²SCAN to HSE06.", "At a charge of −3, its 4 nearest O (at first 1.77 Å away) move about 0.25 Å outwards. At a charge of +1, one O atom nearby moves 1.7 Å, into the empty site, and then has 2 O at 1.47 Å. At a charge of +2, with one unpaired electron and 75% of the atoms' spin on two O, one O atom nearby moves 1.8 Å, into the empty site, and then has 2 O at 1.44 Å. At a charge of +3, one O atom nearby moves 1.6 Å, into the empty site, and then has 2 O at 1.41 to 1.45 Å, while one other O atom moves 1.5 Å towards the site, and 4 atoms have between them formed 3 O–O bonds of 1.41 to 1.45 Å. At a charge of −2 the defect has the localised hole. 75% of its orbital is on one O, with 7% on another O nearby. The first O's bond to Al, of 1.82 Å, lengthens by 0.06 Å, and its 2 bonds to Y, of 2.14 Å, lengthen by between 0.16 and 0.22 Å.", "At a charge of −2 the defect can capture an electron from the conduction-band bottom, which frees 3.25 eV. The atoms then move, by 2.4 amu^½ Å in mass-weighted distance, and give 1.34 eV to phonons, so the emission peaks at 1.91 eV. Of that relaxation, 0.44 eV is the correction for the cell's size, mostly for the ions' polarisation beyond it. The motion and its forces are only those within the cell. By the forces that set off that motion, the phonons' mean energy is 60 meV, and so the Huang–Rhys factor is 22. That makes the band 0.67 eV wide at half its height in the cold, and 0.74 eV at 300 K. The two states' parabolas cross 0.68 eV up, which is the classical barrier to capture without light. Any error in HSE06's gap passes into these energies. Stiff modes rule the phonons' mean energy, so the Huang–Rhys factor is a lower bound. The electron is taken from its band's edge, though by this method it first traps itself in this crystal, by perhaps 0.25 eV, which would lower the zero-phonon line by as much. In our tests in GaN, this method's emission peaks were 0.15 to 0.9 eV too low.", "The levels on the other site are only for information, and are from r²SCAN's energies in the first supercell, counted from HSE06's valence-band top. On Al1 it costs 0.71 eV more in mid-gap, and has (+1/−2) unsettled at 1.41 eV; (−2/−3) at 2.65 eV. So a lower state on another site may have been missed.", "These further numbers aren't settled. A state at a charge of −1 isn't counted, since this method can't put a further, loosely held hole on the same footing as the trapped first one. If it is counted, then by r²SCAN's own states, at +3, +2, +1, 0, −1, −2 and −3, without the trapped one, (+1/−1) lies 2.17 eV above the valence-band top, and (−1/−2) lies 2.31 eV above the valence-band top.", "By this method a hole also traps itself in the perfect crystal, by 0.69 eV, so no more than the rest of its depth binds it to the defect. Whether a charge more positive than −1 is stable isn't known, since that turns on an energy that this method can't give.", "These numbers aren't settled, and are only for information. The charges that came out stable are +3, +2, +1, −2 and −3. With the Fermi level at the valence-band top, the formation energy came out at 5.65 eV at a charge of 0 and 9.33 eV or less at −1. A bound isn't a run's energy, but that of the next charge with a weakly bound carrier added. Counted from the valence-band top, the runs put the level (+3/+2) at 0.96 eV, the level (+2/+1) at 1.42 eV and the level (+1/−2) at 2.06 eV.", "O₂ is taken as no richer than at 1000 K and 1 bar, and all else is at 0 K. With the Fermi level less than 2.06 eV below the conduction-band bottom its energy is below zero, so it would form until it had pushed the Fermi level back.", "The size correction reaches 2.2 eV in the first supercell, so the energy at a charge of −3 is less sure. Only the nearest neighbours are listed, so longer bonds may be left out. An element's sites are numbered in the order in which the structure lists them. HSE06 often makes so wide a gap too narrow, by a few tenths of an eV or, in the widest, by over 2 eV, so levels may lie further from one edge or both than is given, and one just inside the true gap may be missed. The edges' error also passes into the formation energies of charged states, and of those with a shallow or localised carrier."]}, "run_times": {"this_property": ["Our DFT code, r²SCAN single point (80 atoms, 3×3×3 k-mesh): 9 s on 16 vCPUs (AMD EPYC).", "Our DFT code, HSE06 single point with band energies (80 atoms, 2×2×2 k-mesh, bands at 1 k-point): 2.5 min on 32 vCPUs (AMD EPYC).", "Our DFT code, r²SCAN single point with band energies (80 atoms, 3×3×3 k-mesh, bands at 4 k-points): 14 s on 16 vCPUs (AMD EPYC).", "Our DFT code, r²SCAN DFPT Γ-point phonons, permittivity and Born charges with their ground state (80 atoms, 3×3×3 k-mesh, further k-points of its own for the field's response): 4.8 min on 16 vCPUs (AMD EPYC).", "pydefect, finite-size charge corrections, 121 runs: 2 to 5 s each on 4 vCPUs, summing to 4.7 min.", "Its runs, timed or not, include those on the perfect crystal, and any on an element, but not those behind its hull of competing phases."]}}